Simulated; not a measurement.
{"formula": "MgAl2O4", "space_group": "Fd-3m", "property": "a dopant's or impurity's charge states, levels and formation energy", "of": {"defect": "Fe on Mg's site"}, "series": ["Guests on Mg's site in MgAl2O4 (Fd-3m)", "Fe on Mg's site in different crystals"], "results": {"r²SCAN": {"method": {"name": "r²SCAN supercell at one k-point, searched from several starting structures in PBEsol, corrected for its size, and set against HSE06's band edges, with the energies of the states that are stable or nearly so from a larger supercell of 182 atoms", "program": "VASP 6.6.1 for the supercells and the alignment of the band edges, and our DFT code for the host's permittivities, gap in HSE06 and competing phases, with our own scripts for the search, the relaxations and the size correction", "known_error": "As it's run here, against 45 measured levels of 3d metals on a site (19 in Si or Ge), this method was 0.21 eV off on average, or 17% of the gap (101% at worst), and mostly too high, where guessing mid-gap is 24% off. Any that it didn't find in the gap (8) count as at its edge. That missed our pass mark, since it often mistook the change from one guest to another. As it's run here, 30 levels of 3d metals were 0.19 eV from measured ones on average, or 22% of their mean depth, and mostly too high. Any that it didn't find in the gap (1) count as at its edge. The tests of the method as it's run here weren't blind: the calculation, and our rules for which values count, were refined after results on those cases had been seen, though nothing was fitted to them. With earlier builds and no larger supercell, a blind test passed our mark on 28 levels of Ti to Cu, nearly all in tetrahedral semiconductors, whose depths were 0.18 eV from measured ones on average (21% of the mean depth), though both in gaps of over 3.5 eV were 0.8 eV too high. Formation energies were checked only for 8 interstitial 3d metals in Si, and were 0.43 eV (16%) from measured ones on average, and mostly too low.", "formation_energies": "They are VASP's, all lowered by 0.18 eV, which is our DFT code's difference from it on single points at a charge of +1, each with its own elements. That is because VASP's PAW files here are lighter."}, "values": {"host_band_gap_in_HSE06_eV": 7.18, "stable_charges": [2, 1, 0, -1], "transition_levels": [{"charges": "+2/+1", "above_valence_band_eV": 0.41, "below_conduction_band_eV": 6.77}, {"charges": "+1/0", "above_valence_band_eV": 3.78, "below_conduction_band_eV": 3.4}, {"charges": "0/-1", "above_valence_band_eV": 6.72, "below_conduction_band_eV": 0.46}], "formation_energy_with_fermi_level_at_valence_band_top_eV": {"+4": -3.39, "+3": -3.85, "+2": -3.92, "+1": -3.52, "0": 0.27, "-1": 6.99}, "formation_energy_with_fermi_level_in_mid_gap_eV": 0.08, "growth_for_these_energies": {"favours_the_defect": "most", "chemical_potentials_from_elements_at_0_K_eV": {"Fe": 0.0, "Mg": -3.35}, "in_equilibrium_with": ["elemental Fe", "solid Fe₃O₄ from the Materials Project", "solid Al₂O₃ from the Materials Project"]}, "unpaired_electrons": {"+2": 4, "+1": 5, "0": 4, "-1": 3}, "capture_of_a_carrier": {"charge_before": 0, "captures": "hole", "zero_phonon_line_eV": 3.78, "relaxation_energy_eV": 1.1, "mean_phonon_energy_meV": 85, "huang_rhys_factor": 13.0, "classical_barrier_to_nonradiative_capture_eV": 1.65, "emission_peak_if_radiative_eV": 2.69, "emission_width_at_300_K_eV": 0.74}}, "bader_charges": {"method": "Bader's partition of r²SCAN's density in our DFT code, on VASP's structures and spins, in units of e. They are usually much smaller than formal charges.", "by_the_cell's_charge": {"+2": {"guest": 1.85, "atom_that_it_replaces": 1.75, "nearest_neighbours": [{"element": "O", "count": 4, "mean_charge": -1.41, "in_the_perfect_crystal": -1.73}]}, "+1": {"guest": 1.81, "atom_that_it_replaces": 1.75, "nearest_neighbours": [{"element": "O", "count": 4, "mean_charge": -1.56, "in_the_perfect_crystal": -1.73}]}, "0": {"guest": 1.39, "atom_that_it_replaces": 1.75, "nearest_neighbours": [{"element": "O", "count": 4, "mean_charge": -1.65, "in_the_perfect_crystal": -1.73}]}, "−1": {"guest": 0.78, "atom_that_it_replaces": 1.75, "nearest_neighbours": [{"element": "O", "count": 4, "mean_charge": -1.7, "in_the_perfect_crystal": -1.73}]}}}, "second_code": {"method": "Our DFT code repeated the stable states in r²SCAN as single points on VASP's structures and spins, with its own PAW files and its own energies of the elements. It then searched each for a lower electronic state, with the spin free and the atoms held. The structures, the band edges, any change in a larger supercell and any hydrogen-like estimate are taken from the first calculation, so those aren't checked.", "levels_above_valence_band": {"(+2/+1)": {"VASP_eV": 0.41, "dft_eV": 0.48, "difference_as_percent_of_the_gap": 1.1}, "(+1/0)": {"VASP_eV": 3.78, "dft_eV": 3.84, "difference_as_percent_of_the_gap": 0.8}, "(0/−1)": {"VASP_eV": 6.72, "dft_eV": 6.74, "difference_as_percent_of_the_gap": 0.2}}, "formation_energy_from_the_elements_in_mid_gap": {"VASP_eV": 3.61, "dft_eV": 3.43, "difference_as_percent": -4.9}, "search_by_charge": {"+2": "It found no state more than 0.05 eV lower.", "+1": "It found no state more than 0.05 eV lower.", "0": "It found no state more than 0.05 eV lower.", "−1": "It found no state more than 0.05 eV lower."}}}, "HSE06": {"method": {"name": "HSE06 supercell at one k-point, with the atoms relaxed from where r²SCAN left them after a search in PBEsol, and also from where the other hybrid did, and corrected for its size, with r²SCAN's changes of energy in a larger supercell of 182 atoms", "program": "Our DFT code, after the semilocal runs in VASP 6.6.1, with our own scripts for the search, the relaxations and the size correction", "known_error": "As it's run here, against 45 measured levels of 3d metals on a site (19 in Si or Ge), this method was 0.18 eV off on average, or 16% of the gap (101% at worst), where guessing mid-gap is 24% off. Any that it didn't find in the gap (7) count as at its edge. That missed our pass mark, since it often mistook the change from one guest to another. As it's run here, 30 levels of 3d metals were 0.18 eV from measured ones on average, or 21% of their mean depth. Any that it didn't find in the gap (5) count as at its edge. The tests of the method as it's run here weren't blind: the calculation, and our rules for which values count, were refined after results on those cases had been seen, though nothing was fitted to them."}, "values": {"host_band_gap_eV": 7.18, "stable_charges": [1, 0, -1], "transition_levels": [{"charges": "+1/0", "above_valence_band_eV": 3.4, "below_conduction_band_eV": 3.78}, {"charges": "0/-1", "above_valence_band_eV": 6.89, "below_conduction_band_eV": 0.29}], "capture_of_a_carrier": {"charge_before": 1, "captures": "electron", "zero_phonon_line_eV": 3.78, "relaxation_energy_eV": 1.21, "mean_phonon_energy_meV": 91, "huang_rhys_factor": 13.3, "classical_barrier_to_nonradiative_capture_eV": 1.37, "emission_peak_if_radiative_eV": 2.58, "emission_width_at_300_K_eV": 0.81}}}, "DD-RSH-CAM": {"method": {"name": "DD-RSH-CAM supercell at one k-point, with the atoms relaxed from where r²SCAN left them after a search in PBEsol, and also from where the other hybrid did, and corrected for its size, with r²SCAN's changes of energy in a larger supercell of 182 atoms", "program": "Our DFT code, after the semilocal runs in VASP 6.6.1, with our own scripts for the search, the relaxations and the size correction", "known_error": "As it's run here, against 42 measured levels of 3d metals on a site (19 in Si or Ge), this method was 0.23 eV off on average, or 19% of the gap (89% at worst), where guessing mid-gap is 24% off. Any that it didn't find in the gap (7) count as at its edge. That missed our pass mark, since it often mistook the change from one guest to another. It gave no value for 3 more. As it's run here, 27 levels of 3d metals were 0.44 eV from measured ones on average, or 51% of their mean depth. We count that as a miss. Any that it didn't find in the gap (7) count as at its edge. It gave no value for 3 more, which may be the harder ones. The tests of the method as it's run here weren't blind: the calculation, and our rules for which values count, were refined after results on those cases had been seen, though nothing was fitted to them."}, "values": {"host_band_gap_eV": 9.23, "stable_charges": [2, 1, 0], "further_charges_may_be_stable": true, "transition_levels": [{"charges": "+2/+1", "above_valence_band_eV": 0.74, "below_conduction_band_eV": 8.5}, {"charges": "+1/0", "above_valence_band_eV": 5.05, "below_conduction_band_eV": 4.19}], "capture_of_a_carrier": {"charge_before": 0, "captures": "hole", "zero_phonon_line_eV": 5.05, "relaxation_energy_eV": 1.33, "mean_phonon_energy_meV": 89, "huang_rhys_factor": 15.0, "classical_barrier_to_nonradiative_capture_eV": 2.6, "emission_peak_if_radiative_eV": 3.72, "emission_width_at_300_K_eV": 0.84}}}}, "agreement": "The functionals r²SCAN, HSE06 and DD-RSH-CAM agree that this defect can turn positive (a donor level), but not on whether it can also turn negative (an acceptor level): in r²SCAN it is stable at a charge of +2, +1, 0 and −1; in HSE06 at +1, 0 and −1; in DD-RSH-CAM at +2, +1 and 0. A level counts here however deep it is, and needn't dope the crystal. Further charges may be stable in DD-RSH-CAM. Of the levels that can be compared, (+1/0) differs most: r²SCAN, HSE06 and DD-RSH-CAM put it 53%, 47% and 55% of the way up their gaps, and differ by 8% of the gap. These results aren't independent: the hybrids start from r²SCAN's structures and spins, or from each other's, and try no other charge, and r²SCAN takes HSE06's band edges. At a charge of +4 the two hybrids ended in different structures. Each tried the other's only where its notes say so, and no value of r²SCAN's comes from either.", "formation_energy_from_the_elements_in_mid_gap": {"about": "The guest comes from its element at 0 K, and any atom that it replaces returns to its own, so no compound limits their chemical potentials. The Fermi level is in the middle of HSE06's gap, and each method has its own lowest charge there. The elements have r²SCAN's structures and magnetic orders in each method, but for weak moments and moves worth under 0.05 eV, and any change that r²SCAN found in a larger supercell is added in each. Unless it's noted otherwise, the r²SCAN and rev-vdW-DF2 values are VASP's, shifted by our DFT code's difference from it on single points in r²SCAN. The HSE06 value comes from the same code and supercells as its levels, with no dispersion forces. The rev-vdW-DF2 value comes from single points in VASP on r²SCAN's structures and spins, at each charge within 0.5 eV of the lowest in r²SCAN. HSE06's and rev-vdW-DF2's formation energies haven't been checked against measurements. The charge in mid-gap is +1 in r²SCAN, 0 in HSE06, +1 in rev-vdW-DF2. HSE06's value rests on elemental Fe, and a hybrid is poorly suited to a magnetic metal.", "r²SCAN": {"program": "VASP, shifted towards our DFT code", "charge": 1, "energy_eV": 3.43}, "HSE06": {"program": "our DFT code", "charge": 0, "energy_eV": 2.6, "by_charge_with_fermi_level_at_valence_band_top_eV": {"+1": -0.8, "0": 2.6, "−1": 9.49}}, "rev-vdW-DF2": {"program": "VASP, shifted towards our DFT code", "charge": 1, "energy_eV": 3.96}, "agreement": {"on_the_sign": "they agree", "spread_eV": 1.36, "spread_as_percent_of_the_mean_size": 41}}, "explaining_quantities": {"about": "These are for the first supercell, and the charges that came out stable, except those whose energy is only an estimate. Each functional relaxes from the last one's structure, and stops once it's predicted to gain under 8 meV more (16 in r²SCAN, after its first step), so distances may be a few hundredths of an Å off its own minimum, or still the last one's. One k-point can split bonds that should be equal, by as much as 6% for a soft centre in a narrow gap, and so a splitting of that size doesn't show a real distortion. A guest's move off its site may be false too. Orbitals are Kohn–Sham ones at the supercell's one k-point, which misses the band edges, and count from that functional's own valence-band top with no correction for the cell's charge, so they aren't transition levels. The nearest atoms needn't all be bonded.", "host_band_edges_on_r²SCAN's_structure_with_the_mean_potentials_aligned": {"r²SCAN": {"valence_band_top_eV": 0.0, "conduction_band_bottom_eV": 6.2}, "HSE06": {"valence_band_top_eV": -0.86, "conduction_band_bottom_eV": 6.32}}, "host_static_permittivity_in_r²SCAN_principal_values": [8.0, 8.0, 8.0], "r²SCAN": {"moments_and_shares": "within VASP's atomic spheres", "nearest_atoms_of_the_replaced_atom_Å": {"O": [1.94, 1.94, 1.94, 1.94]}, "by_charge": {"+2": {"nearest_atoms_Å": {"O": [1.82, 1.83, 1.83, 1.83]}, "guest_off_its_site_Å": 0.01, "largest_move_of_a_host_atom_Å": 0.15, "the_cell's_moment_μB": 4, "moment_on_the_guest_μB": 3.51, "highest_filled_orbital": {"eV": -0.04, "percent_on_the_guest": 13}, "lowest_empty_orbital": {"eV": 0.33, "percent_on_the_guest": 36}}, "+1": {"nearest_atoms_Å": {"O": [1.89, 1.89, 1.89, 1.89]}, "guest_off_its_site_Å": 0.0, "largest_move_of_a_host_atom_Å": 0.05, "the_cell's_moment_μB": 5, "moment_on_the_guest_μB": 4.07, "highest_filled_orbital": {"eV": 0.08, "percent_on_the_guest": 19}, "lowest_empty_orbital": {"eV": 2.76, "percent_on_the_guest": 90}}, "0": {"nearest_atoms_Å": {"O": [1.97, 1.97, 1.97, 1.97]}, "guest_off_its_site_Å": 0.0, "largest_move_of_a_host_atom_Å": 0.04, "the_cell's_moment_μB": 4, "moment_on_the_guest_μB": 3.57, "highest_filled_orbital": {"eV": 3.9, "percent_on_the_guest": 94}, "lowest_empty_orbital": {"eV": 4.82, "percent_on_the_guest": 95}}, "-1": {"nearest_atoms_Å": {"O": [2.04, 2.04, 2.04, 2.05]}, "guest_off_its_site_Å": 0.01, "largest_move_of_a_host_atom_Å": 0.1, "the_cell's_moment_μB": 3, "moment_on_the_guest_μB": 2.68, "highest_filled_orbital": {"eV": 6.42, "percent_on_the_guest": 96}, "lowest_empty_orbital": {"eV": 6.96, "percent_on_the_guest": 3}}}}, "HSE06": {"moments_and_shares": "Hirshfeld's and Voronoi's, in our DFT code", "nearest_atoms_of_the_replaced_atom_Å": {"O": [1.94, 1.94, 1.94, 1.94]}, "by_charge": {"+1": {"nearest_atoms_Å": {"O": [1.88, 1.88, 1.88, 1.88]}, "guest_off_its_site_Å": 0.0, "largest_move_of_a_host_atom_Å": 0.06, "the_cell's_moment_μB": 5, "moment_on_the_guest_μB": 4.18, "highest_filled_orbital": {"eV": -0.01, "percent_on_the_guest": 4}, "lowest_empty_orbital": {"eV": 4.55, "percent_on_the_guest": 84}}, "0": {"nearest_atoms_Å": {"O": [1.97, 1.97, 1.97, 1.97]}, "guest_off_its_site_Å": 0.0, "largest_move_of_a_host_atom_Å": 0.03, "the_cell's_moment_μB": 4, "moment_on_the_guest_μB": 3.62, "highest_filled_orbital": {"eV": 3.02, "percent_on_the_guest": 86}, "lowest_empty_orbital": {"eV": 7.08, "percent_on_the_guest": 86}}, "-1": {"nearest_atoms_Å": {"O": [2.03, 2.04, 2.04, 2.04]}, "guest_off_its_site_Å": 0.0, "largest_move_of_a_host_atom_Å": 0.1, "the_cell's_moment_μB": 3, "moment_on_the_guest_μB": 2.72, "highest_filled_orbital": {"eV": 6.21, "percent_on_the_guest": 88}, "lowest_empty_orbital": {"eV": 7.99, "percent_on_the_guest": 2}}}}, "DD-RSH-CAM": {"moments_and_shares": "Hirshfeld's and Voronoi's, in our DFT code", "nearest_atoms_of_the_replaced_atom_Å": {"O": [1.95, 1.95, 1.95, 1.95]}, "by_charge": {"+4": {"is_settled": false, "nearest_atoms_Å": {"O": [1.89, 1.89, 1.9, 1.94]}, "guest_off_its_site_Å": 0.02, "largest_move_of_a_host_atom_Å": 0.32, "the_cell's_moment_μB": 2, "moment_on_the_guest_μB": 4.45, "highest_filled_orbital": {"eV": -0.1, "percent_on_the_guest": 0}, "lowest_empty_orbital": {"eV": 4.0, "percent_on_the_guest": 0}}, "+2": {"nearest_atoms_Å": {"O": [1.85, 1.85, 1.85, 1.95]}, "guest_off_its_site_Å": 0.19, "largest_move_of_a_host_atom_Å": 0.31, "the_cell's_moment_μB": 4, "moment_on_the_guest_μB": 4.39, "highest_filled_orbital": {"eV": -0.07, "percent_on_the_guest": 0}, "lowest_empty_orbital": {"eV": 4.1, "percent_on_the_guest": 2}}, "+1": {"nearest_atoms_Å": {"O": [1.88, 1.89, 1.89, 1.89]}, "guest_off_its_site_Å": 0.0, "largest_move_of_a_host_atom_Å": 0.06, "the_cell's_moment_μB": 5, "moment_on_the_guest_μB": 4.42, "highest_filled_orbital": {"eV": -0.05, "percent_on_the_guest": 0}, "lowest_empty_orbital": {"eV": 8.27, "percent_on_the_guest": 83}}, "0": {"nearest_atoms_Å": {"O": [1.99, 1.98, 1.98, 1.99]}, "guest_off_its_site_Å": 0.0, "largest_move_of_a_host_atom_Å": 0.04, "the_cell's_moment_μB": 4, "moment_on_the_guest_μB": 3.73, "highest_filled_orbital": {"eV": 2.38, "percent_on_the_guest": 85}, "lowest_empty_orbital": {"eV": 10.0, "percent_on_the_guest": 4}}}}}, "structure": {"host": {"relaxed_in": "r²SCAN", "relaxed_by": "our DFT code", "origin_choice": 2, "cell": {"a": 8.085}, "sites": [["Mg", "8a", 0.125, 0.125, 0.125], ["Al", "16d", 0.5, 0.5, 0.5], ["O", "32e", 0.2636, 0.2636, 0.2636]], "starting_structure": "a measured one from the Crystallography Open Database"}, "defect_in_r²SCAN": {"supercell_vectors_Å": [[-8.085, -4.042, 4.042], [-4.042, 4.042, 8.085], [-4.042, 8.085, -4.042]], "the_16_nearest_atoms_from_the_guest_by_charge_Å": {"+2": [["O", -1.08, -1.09, 0.98], ["O", -1.09, 1.09, -0.98], ["O", 1.09, -1.09, -0.98], ["O", 1.09, 1.1, 0.99], ["O", 0.89, 0.89, -3.12], ["O", -0.89, -0.9, -3.12], ["O", 0.88, -0.87, 3.13], ["Al", -3.09, 1.0, -0.98], ["Al", 3.09, -1.0, -0.99], ["Al", -1.0, 0.99, -3.09], ["O", -3.15, 0.89, 0.91], ["O", -0.91, 0.91, 3.14], ["Al", 3.09, 1.02, 0.98], ["Al", -3.09, -1.01, 0.99], ["O", 3.16, -0.88, 0.9], ["O", -3.15, -0.9, -0.9]], "+1": [["O", 1.09, -1.1, -1.09], ["O", -1.09, -1.1, 1.09], ["O", -1.09, 1.1, -1.09], ["O", 1.09, 1.1, 1.09], ["Al", -1.0, 1.0, -3.06], ["Al", -3.06, 1.0, -1.0], ["Al", 1.01, -1.01, -3.06], ["Al", -3.06, -1.01, 1.01], ["Al", 3.06, -1.0, -1.01], ["Al", -1.01, -1.0, 3.06], ["Al", 3.06, 1.01, 1.01], ["Al", 1.01, 1.01, 3.06], ["Al", 1.01, -3.07, -1.0], ["O", -3.14, 0.9, 0.9], ["O", 0.9, 0.9, -3.14], ["O", -3.14, -0.9, -0.89]], "0": [["O", 1.13, 1.15, 1.13], ["O", 1.13, -1.15, -1.13], ["O", -1.13, -1.15, 1.13], ["O", -1.13, 1.15, -1.13], ["Al", -1.01, -1.01, 3.04], ["Al", 3.04, 1.02, 1.01], ["Al", -1.01, 1.02, -3.04], ["Al", 1.01, 1.02, 3.04], ["Al", 3.04, -1.01, -1.01], ["Al", -3.04, 1.01, -1.01], ["Al", 1.01, -1.02, -3.04], ["Al", -3.04, -1.02, 1.01], ["Al", -1.01, -3.05, 1.02], ["Al", 1.01, -3.05, -1.02], ["Al", -1.02, 3.06, -1.02], ["Al", 1.01, 3.06, 1.02]], "-1": [["O", 1.17, 1.18, 1.18], ["O", -1.19, 1.17, -1.17], ["O", 1.17, -1.19, -1.18], ["O", -1.19, -1.18, 1.18], ["Al", 3.02, 1.01, 1.02], ["Al", -1.02, 1.0, -3.02], ["Al", 3.02, -1.02, -1.01], ["Al", 1.01, 1.01, 3.03], ["Al", -1.02, 3.03, -1.01], ["Al", 1.01, -3.03, -1.01], ["Al", 1.01, 3.03, 1.02], ["Al", -3.04, 1.01, -1.01], ["Al", -1.02, -3.03, 1.02], ["Al", -1.02, -1.02, 3.03], ["Al", 1.01, -1.03, -3.03], ["Al", -3.04, -1.03, 1.02]]}}}, "notes": {"on all the methods": ["Charges from +4 to −4 were calculated, in a supercell of 84 atoms whose images lie 9.9 Å apart. There, at one mean-value k-point, away from Γ, VASP relaxed 79 defect structures with PBEsol, and then, with r²SCAN, the best at each charge that the defect held. A relaxation stops, often at its first step in the second functional, once it is predicted to gain under 4 meV more in the first or 8 meV in the second (16 after its first step), and that gain is counted. One that runs out of steps may have up to 50 meV left. The size correction (after Kumagai and Oba) uses a static permittivity of 8.0. Of the structures in PBEsol, 28 began from random distortions, at charges of +3, +2, +1, 0 and −1, and six of these came to no usable end. Where PBEsol left other forms near the best there, the lowest few were relaxed in r²SCAN too. Last, three in PBEsol began from the best structure of a nearby charge. That stage found no clearly lower state that is counted.", "An electron that might trap itself beside it wasn't sought.", "Only the nearest neighbours are listed, so longer bonds may be left out.", "Every value leaves out spin–orbit coupling, which in r²SCAN hardly changes the host's gap.", "The host was relaxed with its symmetry kept. On a coarser k-mesh that both codes took, VASP's gap with the supercell's PAW files differs from our DFT code's in HSE06 by −0.018 eV (−0.3%), and in DD-RSH-CAM by −0.079 eV (−0.9%). The conduction-band bottom is set by our DFT code's gap, so depths below it from VASP's cells would change by as much against VASP's own.", "DD-RSH-CAM's share of exact exchange comes from the electronic permittivity in r²SCAN, and wasn't made self-consistent. Fitted to the screening in the random-phase approximation on r²SCAN's bands, its inverse range is 1.50 Å⁻¹.", "The search can still miss a lower structure. In 91 settled defects of a random sample, twelve further random starting structures at each charge that they held lowered the least energy at some Fermi level by over 0.1 eV in 11, in r²SCAN's first supercell. The median of those falls was 0.4 eV (17% of the gap), and the largest 1.9 eV. Counting unstable charges too, 27 of 424 states fell by over 0.1 eV. This record's values include no such further random structures.", "To scale any error here, 0.1 eV is 1.4% of this crystal's gap in HSE06. The tests and other runs of ours that the methods' notes cite mostly used earlier builds of the programs."], "on r²SCAN": ["Aligned by the mean electrostatic potential, HSE06's valence-band top lies 0.86 eV below r²SCAN's, and its conduction-band bottom 0.11 eV above r²SCAN's, whose gap is 6.20 eV with the supercell's settings. Unless it is said below, a deep level stays put while those edges move, so its depth changes by that edge's shift.", "With r²SCAN, VASP also relaxed the states that are stable or nearly so in a larger supercell, of 182 atoms whose images lie 12.8 Å apart, and corrected them likewise. That changed their energies by −0.03 eV at +2, +0.01 eV at +1, 0.00 eV at 0 and 0.00 eV at −1. One more state was run in that cell, but at a charge of +3, not every run there finished and came to rest, so its energy is less sure. The results include those changes, while the structures and the relaxation that follows a capture are the first cell's. Any other charge takes the change of the nearest one that was repeated. Counting from the valence-band top, the first cell alone gave (+2/+1) at 0.37 eV; (+1/0) at 3.79 eV; (0/−1) at 6.72 eV.", "At a charge of 0, with four unpaired electrons and 94% of the atoms' spin on one Fe, it has 4 O at 1.97 Å, where Mg had 4 O at 1.94 Å. At a charge of −1, with three unpaired electrons and 97% of the atoms' spin on one Fe, it has 4 O at 2.04 Å, where Mg had 4 O at 1.94 Å. At a charge of +1, with five unpaired electrons and 85% of the atoms' spin on one Fe, it has 4 O at 1.89 Å, where Mg had 4 O at 1.94 Å. At a charge of +2, with four unpaired electrons and 86% of the atoms' spin on one Fe, it has 4 O at 1.83 Å, where Mg had 4 O at 1.94 Å.", "At a charge of 0 the defect can capture a hole from the valence-band top, which frees 3.78 eV. The atoms then move, by 1.0 amu^½ Å in mass-weighted distance, and give 1.10 eV to phonons, so the emission peaks at 2.69 eV. Of that relaxation, 0.46 eV is the correction for the cell's size, mostly for the ions' polarisation beyond it. The motion and its forces are only those within the cell. By the forces that set off that motion, the phonons' mean energy is 85 meV, and so the Huang–Rhys factor is 13. That makes the band 0.72 eV wide at half its height in the cold, and 0.74 eV at 300 K. The two states' parabolas cross 1.7 eV up, which is the classical barrier to capture without light. Any error in HSE06's gap passes into these energies. Stiff modes rule the phonons' mean energy, so the Huang–Rhys factor is a lower bound. This isn't the light of a transition within Fe's own d or f shells, which wasn't calculated. The hole is taken from its band's edge, though by this method it first traps itself in this crystal, by 0.67 eV, which would lower the zero-phonon line by as much. In our tests of an earlier version of this method in GaN, emission peaks were 0.15 to 0.9 eV too low, or 4 to 26% of its gap.", "Where Fe has a partly filled d or f shell, its levels are less sure, since r²SCAN misplaces such a shell.", "With the Fermi level at the valence-band top, the formation energy is 15.22 eV at a charge of −2, 23.49 eV at −3 and 32.35 eV at −4. By these runs those charges are never stable, and in a larger cell the defect may not keep them.", "O₂ is taken as no richer than at 1000 K and 1 bar, and all else is at 0 K. With the Fermi level less than 3.52 eV above the valence-band top, or less than 0.19 eV below the conduction-band bottom, its energy is below zero, so it would form until it had pushed the Fermi level back.", "At a charge of +4 and +3, where it isn't stable, the last carriers may be the band's own, which only so small a cell holds near the defect. The size correction reaches 3.6 eV in the first supercell, so the energy at a charge of +4 and +3 is less sure. The level (+2/+1) lies inside r²SCAN's own valence band, and would leave the gap if it moved with that edge to HSE06's. By this method, the last hole at a charge of +2 is bound hardly more deeply, if at all, than one that traps itself in the perfect crystal, which gains 0.67 eV with its self-interaction avoided. So it may belong or pass to the host, and that charge may not be stable. HSE06 often makes so wide a gap too narrow, by a few tenths of an eV or, in the widest, by over 2 eV, so levels may lie further from one edge or both than is given, and one just inside the true gap may be missed. The edges' error also passes into the formation energies of charged states, and of those with a shallow or localised carrier.", "The chemical potentials rest on energies at 0 K in r²SCAN, by our DFT code, of the elements, the host and any competing phases, each relaxed within its symmetry and searched for lower magnetic states in small cells. Those phases were picked from lists of known and predicted crystals by earlier calculations and learned potentials' estimates, so one may have been missed. Unmeasured cells that seem to be only the host with a little of the guest weren't counted."], "on HSE06": ["Our DFT code then relaxed the perfect cell and 13 of the defect's structures in HSE06, on the same lattice. The perfect cell's atoms hardly moved. The valence-band top and the gap of 7.18 eV are HSE06's by our DFT code for the crystal's own cell, whose atoms were relaxed likewise, but on a k-mesh and with its symmetry kept. That hardly changed the gap.", "At each structure's end our DFT code searched for a lower electronic state, with the net spin free. The atoms were held in that search, so it can miss a state that is lower only once they have moved. For the states that count it found none more than 0.03 eV lower.", "At a charge of +4 the defect was also relaxed from the structure and spin that it has in DD-RSH-CAM, which gave no clearly lower state that it holds tightly. At a charge of +3 the defect was also relaxed from the structure and spin that it has in DD-RSH-CAM, which gave no clearly lower state that it holds tightly. At a charge of +2 the defect was also relaxed from the structure and spin that it has in DD-RSH-CAM, which gave no clearly lower state that it holds tightly. At a charge of −2 the defect was also relaxed from the structure and spin that it has in DD-RSH-CAM, which gave no clearly lower state that it holds tightly.", "With r²SCAN, VASP also relaxed the states that are stable or nearly so in a larger supercell, of 182 atoms whose images lie 12.8 Å apart, and corrected them likewise. That changed their energies by −0.03 eV at +2, +0.01 eV at +1, 0.00 eV at 0 and 0.00 eV at −1. One more state was run in that cell, but at a charge of +3, not every run there finished and came to rest, so its energy is less sure. HSE06 wasn't run in that cell, and its energies at those charges are given the same changes. Any other charge takes the change of the nearest one that was repeated.", "As the Fermi level rises through the gap, the defect's charge goes from +1 to 0, then −1. (+1/0) lies 3.40 eV above the valence-band top and 3.78 eV below the conduction-band bottom. (0/−1) lies 6.89 eV above the valence-band top and 0.29 eV below the conduction-band bottom.", "Counting from the valence-band top, the study from r²SCAN's energies, in the same gap, has (+2/+1) at 0.41 eV; (+1/0) at 3.78 eV; (0/−1) at 6.72 eV.", "At a charge of 0, with four unpaired electrons and 91% of the atoms' spin on one Fe, it has 4 O at 1.97 Å, where Mg had 4 O at 1.94 Å. At a charge of +1, with five unpaired electrons and 83% of the atoms' spin on one Fe, it has 4 O at 1.88 Å, where Mg had 4 O at 1.94 Å. At a charge of −1, with three unpaired electrons and 91% of the atoms' spin on one Fe, it has 4 O at 2.04 Å, where Mg had 4 O at 1.94 Å.", "The defect's own relaxation in HSE06 gained 0.18 eV at +4, 0.06 eV at +3, 0.02 eV at +2, 0.01 eV at +1, 0.00 eV at 0, 0.00 eV at −1, 0.04 eV at −2, 0.01 eV at −3 and 0.02 eV at −4.", "At a charge of +1 the defect can capture an electron from the conduction-band bottom, which frees 3.78 eV. The atoms then move, by 1.0 amu^½ Å in mass-weighted distance, and give 1.21 eV to phonons, so the emission peaks at 2.58 eV. Of that relaxation, 0.47 eV is the correction for the cell's size, mostly for the ions' polarisation beyond it. The motion and its forces are only those within the cell. By the forces that set off that motion, the phonons' mean energy is 91 meV, and so the Huang–Rhys factor is 13. That makes the band 0.78 eV wide at half its height in the cold, and 0.81 eV at 300 K. The two states' parabolas cross 1.4 eV up, which is the classical barrier to capture without light. Any error in HSE06's gap passes into these energies. Stiff modes rule the phonons' mean energy, so the Huang–Rhys factor is a lower bound. This isn't the light of a transition within Fe's own d or f shells, which wasn't calculated. This hybrid's light, as it's calculated here, wasn't checked against measurement.", "Where Fe has a partly filled d or f shell, its levels are less sure, since its starting structures and spins come from semilocal functionals, and a hybrid too can misplace such a shell.", "HSE06 often makes so wide a gap too narrow, by a few tenths of an eV or, in the widest, by over 2 eV, so levels may lie further from one edge or both than is given, and one just inside the true gap may be missed."], "on DD-RSH-CAM": ["Our DFT code then relaxed the perfect cell and twelve of the defect's structures in DD-RSH-CAM, on the same lattice. The perfect cell's atoms moved by up to 0.01 Å, which gained 0.05 eV, and the defect's structures were given the same moves beforehand. The valence-band top and the gap of 9.24 eV are DD-RSH-CAM's by our DFT code for the crystal's own cell, whose atoms were relaxed likewise, but on a k-mesh and with its symmetry kept. That narrowed the gap by 0.02 eV. DD-RSH-CAM's share of exact exchange falls from 100% at short range to 34% at long range, which is the inverse of the crystal's electronic permittivity, and is half way between at 0.3 Å.", "At a charge of +4 the last holes include some on the host's atoms, up to 4.5 Å from the guest. Their level of 0.51 eV is hardly deeper, if at all, than that of a hole in the perfect crystal, which we estimate at 1.49 eV. So that charge isn't counted. Whether a charge more positive than +2 is stable isn't known.", "At each structure's end our DFT code searched for a lower electronic state, with the net spin free. The atoms were held in that search, so it can miss a state that is lower only once they have moved. At a charge of −2 the state that counts is that search's, with four unpaired electrons, and lies 0.74 eV below the state with two unpaired electrons from which the search began, which is part of its gain on relaxing. At a charge of −3 the state that counts is that search's, with three unpaired electrons, and lies 1.19 eV below the state with one unpaired electron from which the search began, which is part of its gain on relaxing. At a charge of −4 the state that counts is that search's, with four unpaired electrons, and lies 2.57 eV below the state with no net spin from which the search began, which is part of its gain on relaxing.", "At a charge of +2 the defect was also relaxed from the structure and spin that it has in HSE06, which gave no clearly lower state that it holds tightly.", "With r²SCAN, VASP also relaxed the states that are stable or nearly so in a larger supercell, of 182 atoms whose images lie 12.8 Å apart, and corrected them likewise. That changed their energies by −0.03 eV at +2, +0.01 eV at +1, 0.00 eV at 0 and 0.00 eV at −1. One more state was run in that cell, but at a charge of +3, not every run there finished and came to rest, so its energy is less sure. DD-RSH-CAM wasn't run in that cell, and its energies at those charges are given the same changes. Any other charge takes the change of the nearest one that was repeated.", "As the Fermi level rises through the gap, the defect's charge seems to go from +4 to +2, then +1, then 0. (+4/+2) isn't settled, and came out 0.51 eV above the valence-band top and 8.73 eV below the conduction-band bottom. It takes more than one electron at once (negative U), and there the charge +3 lies 0.26 eV higher. (+2/+1) lies 0.74 eV above the valence-band top and 8.50 eV below the conduction-band bottom. (+1/0) lies 5.05 eV above the valence-band top and 4.19 eV below the conduction-band bottom. No negative state was found to be stable in the gap (though the crossing (0/−1) lies only 0.03 eV inside the conduction band).", "Counting from the valence-band top, the study from r²SCAN's energies, in HSE06's gap of 7.2 eV, has (+2/+1) at 0.41 eV; (+1/0) at 3.78 eV; (0/−1) at 6.72 eV. That puts (+2/+1) 6.77 eV, (+1/0) 3.40 eV and (0/−1) 0.46 eV below HSE06's conduction-band bottom.", "At a charge of 0, with four unpaired electrons and 93% of the atoms' spin on one Fe, it has 4 O at 1.99 Å, where Mg had 4 O at 1.95 Å. At a charge of +1, with five unpaired electrons and 88% of the atoms' spin on one Fe, it has 4 O at 1.89 Å, where Mg had 4 O at 1.95 Å. At a charge of +2, with four unpaired electrons and 76% of the atoms' spin on one Fe, it has 4 O at 1.85 to 1.95 Å, where Mg had 4 O at 1.95 Å. At a charge of +4, with two unpaired electrons and 56% of the atoms' spin on one Fe, it has 4 O at 1.89 to 1.94 Å, where Mg had 4 O at 1.95 Å.", "The defect's own relaxation in DD-RSH-CAM gained 2.86 eV at +4, 1.28 eV at +3, 0.75 eV at +2, 0.01 eV at +1, 0.01 eV at 0, 0.02 eV at −1, 0.97 eV at −2, 1.29 eV at −3 and 3.26 eV at −4.", "At a charge of 0 the defect can capture a hole from the valence-band top, which frees 5.05 eV. The atoms then move, by 1.1 amu^½ Å in mass-weighted distance, and give 1.33 eV to phonons, so the emission peaks at 3.72 eV. Of that relaxation, 0.49 eV is the correction for the cell's size, mostly for the ions' polarisation beyond it. The motion and its forces are only those within the cell. By the forces that set off that motion, the phonons' mean energy is 89 meV, and so the Huang–Rhys factor is 15. That makes the band 0.81 eV wide at half its height in the cold, and 0.84 eV at 300 K. The two states' parabolas cross 2.6 eV up, which is the classical barrier to capture without light. Any error in DD-RSH-CAM's gap passes into these energies. Stiff modes rule the phonons' mean energy, so the Huang–Rhys factor is a lower bound. This isn't the light of a transition within Fe's own d or f shells, which wasn't calculated. This hybrid's light, as it's calculated here, wasn't checked against measurement.", "Where Fe has a partly filled d or f shell, its levels are less sure, since its starting structures and spins come from semilocal functionals, and a hybrid too can misplace such a shell.", "In the study in r²SCAN, the last hole at a charge of +2 is bound hardly more deeply, if at all, than one that traps itself in the perfect crystal, which gains 0.67 eV with its self-interaction avoided. So it may belong or pass to the host, and that charge may not be stable. In our tests on oxides of Zn, Cd or main-group metals, DD-RSH-CAM's gap was usually wider than the measured one, in nine of them by 0.7 eV on average. So this gap may be too wide, and levels may lie nearer one edge or both than is given.", "The search can miss holes that are trapped on separate anions, and the hybrid was given a further start for them only where its notes say so, on one choice of atoms. So a state with several holes may lie lower than any here, by some tenths of an eV or more, which would move or add levels on the valence band's side.", "No charge more positive than +4 was calculated, though it may reach one, so a level may be missing, and the formation energy too high."]}, "run_times": ["HSE06 single point, with a search for lower states, in our DFT code, 2 runs (84 atoms): 163 to 1,291 s each on 8 vCPUs (AMD EPYC, Intel Xeon).", "HSE06 relaxation, with a search for lower states, in our DFT code, 14 runs (84 atoms): 75 to 4,536 s each on 8 vCPUs (AMD EPYC, Intel Xeon).", "HSE06 band edges of the host in our DFT code (14 atoms): 12 s on 16 vCPUs (AMD EPYC).", "HSE06 relaxation of the host's own cell in our DFT code (14 atoms): 20 s on 8 vCPUs (AMD EPYC).", "HSE06 band edges of the host in our DFT code (14 atoms): 80 s on 8 vCPUs (Intel Xeon).", "DD-RSH-CAM single point, with a search for lower states, in our DFT code, 2 runs (84 atoms): 335 to 432 s each on 8 vCPUs (AMD EPYC).", "DD-RSH-CAM relaxation, with a search for lower states, in our DFT code, 14 runs (84 atoms): 305 to 23,204 s each on 8 vCPUs (AMD EPYC, Intel Xeon).", "DD-RSH-CAM band edges of the host in our DFT code (14 atoms): 18 s on 16 vCPUs (AMD EPYC).", "DD-RSH-CAM relaxation of the host's own cell in our DFT code (14 atoms): 108 s on 8 vCPUs (Intel Xeon).", "DD-RSH-CAM band edges of the host in our DFT code (14 atoms): 52 s on 8 vCPUs (AMD EPYC).", "HSE06 single point of a reference in our DFT code, 2 runs (1 to 2 atoms): 24 to 72 s each on 8 vCPUs (AMD EPYC).", "r²SCAN single point, with a search for lower states, in our DFT code, 5 runs (84 atoms): 34 to 273 s each on 8 vCPUs (AMD EPYC, Intel Xeon).", "r²SCAN single point of a reference in our DFT code, 2 runs (1 to 2 atoms): 4 to 8 s each on 8 vCPUs (AMD EPYC)."]}